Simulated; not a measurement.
{"material": "amorphous Tb₀.₈Si₀.₂O₀.₉₇N₀.₄₂ on monolayer MoS₂", "family": "amorphous insulators on monolayer channels", "design": {"channel": "MoS2", "host": "Tb", "guest": "Si", "share": 0.2, "nitrogen": 0.3}, "what": "one cell of amorphous Tb₀.₈Si₀.₂O₀.₉₇N₀.₄₂", "formula": "Tb34N18O42Si9", "method": "Quenched from the melt with the learned potential PET-MAD, which also gave the vibrations, and relaxed with its cell in r²SCAN (our DFT code). The gap with vibrations is from one snapshot, so its difference from the gap at rest is noisy. A gap is at Γ. It passes over one filled level for every 20 anions, and up to as many empty ones that are spread over fewer than ten atoms. The optical permittivity is from r²SCAN in VASP.", "check_against_measurements": {"summary": "This method failed its check, against 20 barriers for holes by photoemission on MoS₂ and WS₂ of one or more layers. A change of insulator was 1.31 eV off (root mean square), where 0.5 was allowed and predicting no change gives 1.28. The values were 1.0 eV off, and the worst, one each of TiO₂ and ZnO, 2.5 eV. Three changes of channel on silica were 0.95 eV off, against 0.57. Six conduction edges by internal photoemission were from 0.4 eV too low to 1.4 eV too high. These figures are from before hydrogen was tethered to the anions in the melt. The channel's gap, which the barrier for electrons subtracts, is unchecked, as are the density, the permittivity and the bonds.", "properties": {}}, "known_limit": "Where our DFT code holds a lanthanide's 4f shell in the core, it uses pslibrary's PAW files with an added f projector. That projector was set by agreement with VASP, so a repeat in VASP isn't wholly independent.", "caveats": ["The learned potential treated Tb as Y. DFT has Tb with its 4f shell in the core, so the edges leave out any 4f levels.", "By our own rule, a cell is partly crystallised if its cations' strongest Bragg peak is over half a perfect crystal's. Glassy ones have 0.15 to 0.4 of it, and some lie between.", "The hybrid's gaps of these glasses can miss those of real films by about 2 eV either way. Silica's is 9.9 eV against a measured 8.9 (Afanas'ev and Stesmans, 2000)."], "quench_ps": 13.8, "partly_crystallised": false, "density_g_cm3": 7.353, "optical_permittivity_zz": 4.378, "gap_ev": {"r2scan": 3.16, "hse06": 3.933, "dielectric_dependent_pbe0": 4.492, "dielectric_dependent_pbe0_with_vibrations": 4.334}, "cations": {"Si": {"anions_around": 4.0, "median_bond_angstrom": 1.685}, "Tb": {"anions_around": 6.412, "median_bond_angstrom": 2.367}}, "largest_force_left_ev_angstrom": 0.054, "structure_from_learned_potential": {"lattice_angstrom": [[11.461, 0.0, 0.0], [0.0, 11.461, 0.0], [0.0, 0.0, 11.461]], "sites_fractional": [["Si", 0.0262, 0.9116, 0.6289], ["Si", 0.976, 0.3806, 0.0508], ["N", 0.9345, 0.9733, 0.531], ["Tb", 0.5837, 0.8929, 0.1835], ["O", 0.8795, 0.2656, 0.0406], ["O", 0.8388, 0.7222, 0.8631], ["O", 0.2918, 0.2921, 0.6684], ["Tb", 0.2576, 0.2036, 0.9628], ["O", 0.3974, 0.7563, 0.3664], ["N", 0.7217, 0.256, 0.2963], ["Si", 0.791, 0.1777, 0.399], ["O", 0.2218, 0.8805, 0.8358], ["Tb", 0.0843, 0.8017, 0.2189], ["O", 0.5278, 0.0433, 0.0435], ["Tb", 0.5384, 0.8514, 0.6819], ["Tb", 0.5089, 0.0634, 0.4619], ["Tb", 0.2263, 0.5897, 0.9902], ["Tb", 0.4896, 0.4074, 0.0022], ["O", 0.5992, 0.6785, 0.7612], ["N", 0.1549, 0.1218, 0.8278], ["Tb", 0.3357, 0.8613, 0.9917], ["O", 0.1497, 0.9855, 0.5963], ["Tb", 0.5633, 0.6996, 0.9528], ["O", 0.7343, 0.8818, 0.6782], ["N", 0.5086, 0.1001, 0.2594], ["Tb", 0.0746, 0.091, 0.4374], ["O", 0.608, 0.4839, 0.2863], ["O", 0.3486, 0.8282, 0.6273], ["N", 0.9245, 0.1518, 0.3304], ["N", 0.1727, 0.4207, 0.826], ["O", 0.9068, 0.7498, 0.1584], ["Si", 0.2999, 0.4161, 0.7482], ["O", 0.0802, 0.7771, 0.6167], ["Tb", 0.0771, 0.9747, 0.9193], ["O", 0.0852, 0.2579, 0.5353], ["Tb", 0.8318, 0.3893, 0.6287], ["Tb", 0.8096, 0.0737, 0.6475], ["Tb", 0.7546, 0.2604, 0.8833], ["O", 0.2364, 0.0285, 0.0554], ["O", 0.6179, 0.7362, 0.3173], ["N", 0.6549, 0.526, 0.0192], ["Tb", 0.2395, 0.7127, 0.7339], ["Tb", 0.2493, 0.353, 0.4834], ["N", 0.8477, 0.7099, 0.4905], ["O", 0.8873, 0.2263, 0.7512], ["O", 0.4203, 0.1245, 0.8634], ["Tb", 0.7908, 0.8815, 0.4353], ["Tb", 0.8446, 0.1176, 0.1628], ["O", 0.778, 0.9338, 0.2363], ["O", 0.6591, 0.3454, 0.7408], ["O", 0.1103, 0.3291, 0.0763], ["Tb", 0.2546, 0.3799, 0.2087], ["Tb", 0.2459, 0.8488, 0.4596], ["O", 0.9646, 0.941, 0.7586], ["Tb", 0.725, 0.5804, 0.4207], ["Tb", 0.8439, 0.6136, 0.0165], ["O", 0.1453, 0.9581, 0.3058], ["O", 0.3164, 0.5249, 0.6517], ["O", 0.1932, 0.7571, 0.0759], ["Tb", 0.0188, 0.6103, 0.4935], ["O", 0.8784, 0.4663, 0.4456], ["N", 0.9801, 0.5114, 0.68], ["Tb", 0.5025, 0.2343, 0.7111], ["N", 0.3875, 0.2493, 0.1184], ["O", 0.818, 0.2333, 0.5273], ["O", 0.7143, 0.0648, 0.4552], ["N", 0.9179, 0.4566, 0.1659], ["O", 0.1292, 0.7195, 0.3755], ["Si", 0.8291, 0.8627, 0.1172], ["Tb", 0.7801, 0.9035, 0.8766], ["Tb", 0.0794, 0.262, 0.7249], ["Tb", 0.2929, 0.0789, 0.2468], ["O", 0.542, 0.6515, 0.5165], ["N", 0.4298, 0.4011, 0.8178], ["O", 0.0997, 0.6403, 0.848], ["Tb", 0.2956, 0.0154, 0.7203], ["N", 0.667, 0.0913, 0.8415], ["N", 0.7061, 0.8177, 0.0462], ["O", 0.6156, 0.2529, 0.0661], ["O", 0.71, 0.5295, 0.6042], ["N", 0.9569, 0.4638, 0.9279], ["Tb", 0.4537, 0.6006, 0.2414], ["Si", 0.5368, 0.0373, 0.8939], ["Si", 0.5111, 0.1651, 0.1251], ["Tb", 0.5363, 0.5254, 0.68], ["N", 0.9062, 0.9641, 0.0379], ["O", 0.4631, 0.7686, 0.1126], ["O", 0.3763, 0.4327, 0.3489], ["O", 0.128, 0.459, 0.3812], ["N", 0.507, 0.8948, 0.8707], ["O", 0.3324, 0.0166, 0.4256], ["Tb", 0.5287, 0.3142, 0.3415], ["Si", 0.0448, 0.5111, 0.8136], ["N", 0.3583, 0.5089, 0.1045], ["O", 0.4803, 0.0461, 0.6505], ["Si", 0.525, 0.7569, 0.426], ["Tb", 0.7987, 0.6858, 0.6837], ["Tb", 0.7304, 0.398, 0.1615], ["Tb", 0.9773, 0.3575, 0.3365], ["O", 0.2085, 0.226, 0.3294], ["O", 0.4967, 0.2568, 0.5144], ["O", 0.5727, 0.8786, 0.4795], ["O", 0.3562, 0.6819, 0.891]]}, "structure_after_r2scan": {"lattice_angstrom": [[11.3, 0.287, 0.259], [0.287, 11.289, 0.009], [0.259, 0.009, 11.662]], "sites_fractional": [["Si", 0.0192, 0.9067, 0.6342], ["Si", 0.9745, 0.3713, 0.0382], ["N", 0.9269, 0.9674, 0.5398], ["Tb", 0.5804, 0.8755, 0.1831], ["O", 0.874, 0.2646, 0.0441], ["O", 0.7908, 0.7051, 0.8588], ["O", 0.2893, 0.2787, 0.6931], ["Tb", 0.2496, 0.1814, 0.9873], ["O", 0.4114, 0.7956, 0.356], ["N", 0.7409, 0.3082, 0.3334], ["Si", 0.7999, 0.1875, 0.4002], ["O", 0.2303, 0.8824, 0.8281], ["Tb", 0.0989, 0.8143, 0.2202], ["O", 0.5359, 0.0424, 0.0522], ["Tb", 0.5367, 0.852, 0.6896], ["Tb", 0.4988, 0.0653, 0.4705], ["Tb", 0.2299, 0.5891, 0.9798], ["Tb", 0.4824, 0.3929, 0.0031], ["O", 0.5934, 0.668, 0.743], ["N", 0.1408, 0.1223, 0.8478], ["Tb", 0.3476, 0.8551, 0.9827], ["O", 0.1368, 0.9873, 0.6073], ["Tb", 0.5949, 0.6775, 0.9394], ["O", 0.7309, 0.8867, 0.6817], ["N", 0.5076, 0.0918, 0.2732], ["Tb", 0.0566, 0.1064, 0.4562], ["O", 0.596, 0.4994, 0.2651], ["O", 0.3512, 0.8185, 0.6229], ["N", 0.9161, 0.1361, 0.3103], ["N", 0.1778, 0.4661, 0.8154], ["O", 0.9298, 0.7536, 0.1574], ["Si", 0.3045, 0.4154, 0.7467], ["O", 0.0874, 0.7732, 0.6115], ["Tb", 0.07, 0.9611, 0.9226], ["O", 0.0945, 0.2679, 0.5639], ["Tb", 0.8535, 0.3872, 0.6077], ["Tb", 0.7976, 0.0831, 0.6511], ["Tb", 0.759, 0.3002, 0.8738], ["O", 0.2333, 0.0124, 0.0738], ["O", 0.633, 0.7414, 0.3178], ["N", 0.6602, 0.482, 0.984], ["Tb", 0.2428, 0.7121, 0.7293], ["Tb", 0.2596, 0.3475, 0.4949], ["N", 0.8517, 0.7098, 0.4745], ["O", 0.8878, 0.2291, 0.7439], ["O", 0.4115, 0.1135, 0.8768], ["Tb", 0.7883, 0.8885, 0.4324], ["Tb", 0.8147, 0.1153, 0.155], ["O", 0.7718, 0.9304, 0.2353], ["O", 0.6662, 0.3403, 0.7067], ["O", 0.1097, 0.3219, 0.0723], ["Tb", 0.2484, 0.3858, 0.2164], ["Tb", 0.2415, 0.8555, 0.4665], ["O", 0.9602, 0.9235, 0.7672], ["Tb", 0.7357, 0.574, 0.4038], ["Tb", 0.879, 0.6254, 0.0092], ["O", 0.146, 0.9614, 0.3269], ["O", 0.3251, 0.5019, 0.6305], ["O", 0.194, 0.7622, 0.0637], ["Tb", 0.031, 0.6099, 0.481], ["O", 0.9022, 0.4679, 0.4375], ["N", 0.9708, 0.5344, 0.6815], ["Tb", 0.5071, 0.2296, 0.7205], ["N", 0.3811, 0.24, 0.127], ["O", 0.8701, 0.2166, 0.5168], ["O", 0.7068, 0.0922, 0.4653], ["N", 0.9217, 0.4671, 0.1457], ["O", 0.156, 0.7161, 0.3651], ["Si", 0.8326, 0.8576, 0.1202], ["Tb", 0.7681, 0.8999, 0.8781], ["Tb", 0.0752, 0.2767, 0.7533], ["Tb", 0.2855, 0.0794, 0.2642], ["O", 0.5318, 0.6384, 0.492], ["N", 0.4314, 0.4035, 0.818], ["O", 0.0446, 0.6466, 0.8912], ["Tb", 0.2798, 0.0367, 0.7161], ["N", 0.6565, 0.1192, 0.8464], ["N", 0.7216, 0.7902, 0.0577], ["O", 0.6208, 0.2443, 0.1153], ["O", 0.7187, 0.5287, 0.5836], ["N", 0.9539, 0.4272, 0.9026], ["Tb", 0.4335, 0.6054, 0.2458], ["Si", 0.5411, 0.0425, 0.9042], ["Si", 0.5084, 0.1567, 0.1431], ["Tb", 0.5398, 0.5144, 0.6595], ["N", 0.8918, 0.9642, 0.0336], ["O", 0.4691, 0.7517, 0.1025], ["O", 0.3742, 0.4311, 0.3451], ["O", 0.1321, 0.4553, 0.3751], ["N", 0.5421, 0.894, 0.8809], ["O", 0.3113, 0.0449, 0.454], ["Tb", 0.5388, 0.3173, 0.3415], ["Si", 0.0316, 0.5237, 0.8123], ["N", 0.3521, 0.5083, 0.1032], ["O", 0.4742, 0.0455, 0.6589], ["Si", 0.5325, 0.7614, 0.423], ["Tb", 0.7977, 0.6816, 0.6708], ["Tb", 0.7296, 0.4095, 0.1507], ["Tb", 0.9817, 0.3527, 0.3104], ["O", 0.1776, 0.2287, 0.3266], ["O", 0.4761, 0.2646, 0.5147], ["O", 0.5802, 0.8749, 0.4905], ["O", 0.3598, 0.6815, 0.8793]]}, "run_times": ["r²SCAN and HSE06 on the channel in our DFT code, 2 runs (3 to 12 atoms): 8 to 30 s each on 16 vCPUs (AMD EPYC, Intel Xeon).", "melt, quench and vibrations of the glass with PET-MAD, 6 runs (103 atoms): 1,959 to 2,384 s each on 4 vCPUs (AMD EPYC).", "r²SCAN relaxation of the glass in our DFT code, 6 runs (103 atoms): 159 to 910 s each on 16 vCPUs (AMD EPYC, Intel Xeon).", "levels of the glass in our DFT code, once with HSE06 and twice with dielectric-dependent PBE0, 6 runs (103 atoms): 219 to 368 s each on 16 vCPUs (AMD EPYC).", "melt and quench of the film with PET-MAD, 16 runs (131 atoms): 889 to 2,569 s each on 4 vCPUs (AMD EPYC, Intel Xeon).", "relaxation of the sheet on the film with PET-MAD and D3, 16 runs (167 atoms): 389 to 765 s each on 4 vCPUs (AMD EPYC).", "r²SCAN+rVV10 relaxation of the stack in our DFT code, 16 runs (167 atoms): 89 to 169 s each on 16 vCPUs (AMD EPYC, Intel Xeon)."]}